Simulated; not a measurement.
{"formula": "GeSe2", "space_group": "I-42d", "property": "a dopant's or impurity's charge states, levels and formation energy", "of": {"defect": "Sb on Ge's site"}, "series": ["Guests on Ge's site in GeSe2 (I-42d)", "Sb on Ge's site in different crystals"], "results": {"r²SCAN+rVV10": {"method": {"name": "r²SCAN+rVV10 supercell at one k-point, searched from several starting structures in PBEsol, corrected for its size, and set against HSE06's band edges, with the energies of the states that are stable or nearly so from a larger supercell of 96 atoms", "program": "VASP 6.6.1 for the supercells and the alignment of the band edges, and our DFT code for the host's permittivities, gap in HSE06 and competing phases, with our own scripts for the search, the relaxations and the size correction", "known_error": "As it's run here, 16 levels of single donors were 0.12 eV from measured ones on average, or 39% of their mean depth. It gave no value for 4 more, which may be the harder ones. The tests of the method as it's run here weren't blind: the calculation, and our rules for which values count, were refined after results on those cases had been seen, though nothing was fitted to them. With earlier builds and no larger supercell, a blind test missed our pass mark on 20 donors, whose depths were 0.15 eV from measured ones on average (75% of the mean depth). Formation energies were checked only for 8 interstitial 3d metals in Si, and were 0.43 eV (16%) from measured ones on average, and mostly too low.", "formation_energies": "They are VASP's, all shifted by under 0.01 eV, which is our DFT code's difference from it on single points at a charge of −1, each with its own elements. That is because VASP's PAW files here are lighter."}, "values": {"host_band_gap_in_HSE06_eV": 2.38, "stable_charges": [1, 0, -1], "transition_levels": [{"charges": "+1/0", "above_valence_band_eV": 1.05, "below_conduction_band_eV": 1.32}, {"charges": "0/-1", "above_valence_band_eV": 1.13, "below_conduction_band_eV": 1.25}], "formation_energy_with_fermi_level_at_valence_band_top_eV": {"+1": 0.03, "0": 1.08, "-1": 2.21}, "formation_energy_with_fermi_level_in_mid_gap_eV": 1.02, "growth_for_these_energies": {"favours_the_defect": "most", "chemical_potentials_from_elements_at_0_K_eV": {"Sb": -0.71, "Ge": -0.89}, "in_equilibrium_with": ["solid SbSe₂ (structure by analogy)"]}, "unpaired_electrons": {"+1": 0, "0": 1, "-1": 0}}, "bader_charges": {"method": "Bader's partition of r²SCAN+rVV10's density in our DFT code, on VASP's structures and spins, in units of e. They are usually much smaller than formal charges.", "by_the_cell's_charge": {"+1": {"guest": 1.14, "atom_that_it_replaces": 1.01, "nearest_neighbours": [{"element": "Se", "count": 4, "mean_charge": -0.43, "in_the_perfect_crystal": -0.5}]}, "0": {"guest": 1.01, "atom_that_it_replaces": 1.01, "nearest_neighbours": [{"element": "Se", "count": 4, "mean_charge": -0.49, "in_the_perfect_crystal": -0.5}]}, "−1": {"guest": 0.95, "atom_that_it_replaces": 1.01, "nearest_neighbours": [{"element": "Se", "count": 4, "mean_charge": -0.56, "in_the_perfect_crystal": -0.5}]}}}, "second_code": {"method": "Our DFT code repeated the stable states in r²SCAN+rVV10 as single points on VASP's structures and spins, with its own PAW files and its own energies of the elements. It then searched each for a lower electronic state, with the spin free and the atoms held. The structures, the band edges, any change in a larger supercell and any hydrogen-like estimate are taken from the first calculation, so those aren't checked.", "levels_above_valence_band": {"(+1/0)": {"VASP_eV": 1.05, "dft_eV": 1.07, "difference_as_percent_of_the_gap": 0.5}, "(0/−1)": {"VASP_eV": 1.13, "dft_eV": 1.13, "difference_as_percent_of_the_gap": 0.0}}, "formation_energy_from_the_elements_in_mid_gap": {"VASP_eV": 1.2, "dft_eV": 1.2, "difference_as_percent": 0.3}, "search_by_charge": {"+1": "It found no state more than 0.05 eV lower.", "0": "It found no state more than 0.05 eV lower.", "−1": "It found no state more than 0.05 eV lower."}}, "g0w0": {"method": "Our DFT code ran G₀W₀ from r²SCAN, without spin–orbit coupling, on the host's own cell, with a k-mesh of 4×4×4, and on the defect's closed shells, with the supercell's 48 sites and one k-point. A closed shell's quasiparticle gives the level with the atoms held, and our own code corrects that for the cell's size, taking its charge as a point. VASP's energy of the relaxation that follows is added where an electron leaves, and subtracted where one arrives. A level that takes several electrons at once is the mean of its steps. These levels weren't converged in the cell's size or checked against measurements, and a d or f level can depend strongly on the functional from which G₀W₀ starts.", "host's_gap_eV": 2.7, "levels": {"(+1/0)": {"r²SCAN+rVV10's_level_as_percent_of_HSE06's_gap": 44, "G₀W₀'s_level_above_its_valence_band_eV": 1.21, "as_percent_of_its_gap": 45, "steps": [{"from_charge": 1, "to_charge": 0, "G₀W₀'s_level_with_the_atoms_held_eV": 1.72, "r²SCAN+rVV10's_relaxation_energy_eV": 0.44, "further_fall_to_the_orientation_as_found_eV": 0.05, "note": "That relaxation is to the final state as relaxed again from its copy nearest the initial structure. The further fall is probably an artefact of this supercell and its k-point. It enters the level as a relaxation does, since the larger supercell's change counts from the orientation as found.", "change_in_a_larger_supercell_eV": -0.02}]}, "(0/−1)": {"r²SCAN+rVV10's_level_as_percent_of_HSE06's_gap": 48, "G₀W₀'s_level_above_its_valence_band_eV": 1.28, "as_percent_of_its_gap": 48, "steps": [{"from_charge": -1, "to_charge": 0, "G₀W₀'s_level_with_the_atoms_held_eV": 0.87, "r²SCAN+rVV10's_relaxation_energy_eV": 0.43, "change_in_a_larger_supercell_eV": -0.01}]}}}}, "HSE06": {"method": {"name": "HSE06 supercell at one k-point, with the atoms relaxed from where r²SCAN+rVV10 left them after a search in PBEsol, and corrected for its size, with r²SCAN+rVV10's changes of energy in a larger supercell of 96 atoms", "program": "Our DFT code, after the semilocal runs in VASP 6.6.1, with our own scripts for the search, the relaxations and the size correction", "known_error": "As it's run here, 19 levels of single donors were 0.10 eV from measured ones on average, or 32% of their mean depth. It gave no value for 1 more, which may be the harder ones. The tests of the method as it's run here weren't blind: the calculation, and our rules for which values count, were refined after results on those cases had been seen, though nothing was fitted to them. With an earlier build of VASP, no larger supercell and the atoms held, a blind test missed our pass mark on 20 donors, whose depths were 0.13 eV from measured ones on average (59% of the mean depth)."}, "values": {"host_band_gap_eV": 2.45, "stable_charges": [1, 0, -1], "transition_levels": [{"charges": "+1/0", "above_valence_band_eV": 1.2, "below_conduction_band_eV": 1.24}, {"charges": "0/-1", "above_valence_band_eV": 1.21, "below_conduction_band_eV": 1.24}], "capture_of_a_carrier": {"charge_before": 0, "captures": "electron", "zero_phonon_line_eV": 1.24, "relaxation_energy_eV": 0.5, "mean_phonon_energy_meV": 20, "huang_rhys_factor": 24.6, "classical_barrier_to_nonradiative_capture_eV": 0.27, "emission_peak_if_radiative_eV": 0.74, "emission_width_at_300_K_eV": 0.39}}}, "DD-RSH-CAM": {"method": {"name": "DD-RSH-CAM supercell at one k-point, with the atoms relaxed from where r²SCAN+rVV10 left them after a search in PBEsol, and corrected for its size, with r²SCAN+rVV10's changes of energy in a larger supercell of 96 atoms", "program": "Our DFT code, after the semilocal runs in VASP 6.6.1, with our own scripts for the search, the relaxations and the size correction", "known_error": "As it's run here, 20 levels of single donors were 0.15 eV from measured ones on average, or 50% of their mean depth, and mostly too deep. The tests of the method as it's run here weren't blind: the calculation, and our rules for which values count, were refined after results on those cases had been seen, though nothing was fitted to them. With an earlier build of VASP, no larger supercell and the atoms held, a blind test missed our pass mark on 17 donors, whose depths were 0.19 eV from measured ones on average (79% of the mean depth)."}, "values": {"host_band_gap_eV": 2.85, "stable_charges": [1, 0, -1], "transition_levels": [{"charges": "+1/0", "above_valence_band_eV": 1.43, "below_conduction_band_eV": 1.42}, {"charges": "0/-1", "above_valence_band_eV": 1.44, "below_conduction_band_eV": 1.41}], "capture_of_a_carrier": {"charge_before": 0, "captures": "hole", "zero_phonon_line_eV": 1.43, "relaxation_energy_eV": 0.76, "mean_phonon_energy_meV": 15, "huang_rhys_factor": 49.6, "classical_barrier_to_nonradiative_capture_eV": 0.15, "emission_peak_if_radiative_eV": 0.67, "emission_width_at_300_K_eV": 0.47}}}}, "formation_energy_from_the_elements_in_mid_gap": {"about": "The guest comes from its element at 0 K, and any atom that it replaces returns to its own, so no compound limits their chemical potentials. The Fermi level is in the middle of HSE06's gap, and each method has its own lowest charge there. The elements have r²SCAN's structures and magnetic orders in each method, but for weak moments and moves worth under 0.05 eV, and any change that r²SCAN found in a larger supercell is added in each. Unless it's noted otherwise, the r²SCAN and rev-vdW-DF2 values are VASP's, shifted by our DFT code's difference from it on single points in r²SCAN. The HSE06 value comes from the same code and supercells as its levels, with no dispersion forces. The rev-vdW-DF2 value comes from single points in VASP on r²SCAN's structures and spins, at each charge within 0.5 eV of the lowest in r²SCAN. HSE06's and rev-vdW-DF2's formation energies haven't been checked against measurements.", "r²SCAN+rVV10": {"program": "VASP, shifted towards our DFT code", "charge": -1, "energy_eV": 1.2}, "HSE06": {"program": "our DFT code", "charge": -1, "energy_eV": 1.42, "by_charge_with_fermi_level_at_valence_band_top_eV": {"+1": 0.23, "0": 1.43, "−1": 2.64}}, "rev-vdW-DF2": {"program": "VASP, shifted towards our DFT code", "charge": -1, "energy_eV": 0.89}, "agreement": {"on_the_sign": "they agree", "spread_eV": 0.53, "spread_as_percent_of_the_mean_size": 45}}, "explaining_quantities": {"about": "These are for the first supercell, and the charges that came out stable, except those whose energy is only an estimate. Each functional relaxes from the last one's structure, and stops once it's predicted to gain under 8 meV more (16 in r²SCAN, after its first step), so distances may be a few hundredths of an Å off its own minimum, or still the last one's. One k-point can split bonds that should be equal, by as much as 6% for a soft centre in a narrow gap, and so a splitting of that size doesn't show a real distortion. A guest's move off its site may be false too. Orbitals are Kohn–Sham ones at the supercell's one k-point, which misses the band edges, and count from that functional's own valence-band top with no correction for the cell's charge, so they aren't transition levels. The nearest atoms needn't all be bonded.", "host_band_edges_on_r²SCAN+rVV10's_structure_with_the_mean_potentials_aligned": {"r²SCAN+rVV10": {"valence_band_top_eV": 0.0, "conduction_band_bottom_eV": 1.8}, "HSE06": {"valence_band_top_eV": -0.28, "conduction_band_bottom_eV": 2.09}}, "host_static_permittivity_in_r²SCAN_principal_values": [9.4, 9.4, 10.5], "r²SCAN+rVV10": {"moments_and_shares": "within VASP's atomic spheres", "nearest_atoms_of_the_replaced_atom_Å": {"Se": [2.37, 2.37, 2.37, 2.37]}, "by_charge": {"+1": {"no_atom_moved_in_this_functional": true, "nearest_atoms_Å": {"Se": [2.53, 2.53, 2.53, 2.53]}, "guest_off_its_site_Å": 0.02, "largest_move_of_a_host_atom_Å": 0.18, "the_cell's_moment_μB": 0, "highest_filled_orbital": {"eV": -0.17, "percent_on_the_guest": 0}, "lowest_empty_orbital": {"eV": 1.25, "percent_on_the_guest": 21}}, "0": {"nearest_atoms_Å": {"Se": [2.59, 2.59, 2.67, 2.68]}, "guest_off_its_site_Å": 0.34, "largest_move_of_a_host_atom_Å": 0.56, "the_cell's_moment_μB": 1, "moment_on_the_guest_μB": 0.11, "highest_filled_orbital": {"eV": 0.4, "percent_on_the_guest": 18}, "lowest_empty_orbital": {"eV": 0.98, "percent_on_the_guest": 18}}, "-1": {"nearest_atoms_Å": {"Se": [2.64, 2.65, 2.78, 2.79]}, "guest_off_its_site_Å": 0.57, "largest_move_of_a_host_atom_Å": 0.73, "the_cell's_moment_μB": 0, "highest_filled_orbital": {"eV": 0.42, "percent_on_the_guest": 14}, "lowest_empty_orbital": {"eV": 2.0, "percent_on_the_guest": 4}}}}, "HSE06": {"moments_and_shares": "Hirshfeld's and Voronoi's, in our DFT code", "nearest_atoms_of_the_replaced_atom_Å": {"Se": [2.36, 2.36, 2.36, 2.36]}, "by_charge": {"+1": {"nearest_atoms_Å": {"Se": [2.5, 2.5, 2.5, 2.5]}, "guest_off_its_site_Å": 0.01, "largest_move_of_a_host_atom_Å": 0.15, "the_cell's_moment_μB": 0, "highest_filled_orbital": {"eV": -0.19, "percent_on_the_guest": 0}, "lowest_empty_orbital": {"eV": 1.96, "percent_on_the_guest": 17}}, "0": {"nearest_atoms_Å": {"Se": [2.57, 2.57, 2.64, 2.66]}, "guest_off_its_site_Å": 0.33, "largest_move_of_a_host_atom_Å": 0.52, "the_cell's_moment_μB": 1, "moment_on_the_guest_μB": 0.16, "highest_filled_orbital": {"eV": 0.61, "percent_on_the_guest": 18}, "lowest_empty_orbital": {"eV": 1.61, "percent_on_the_guest": 16}}, "-1": {"nearest_atoms_Å": {"Se": [2.62, 2.62, 2.77, 2.78]}, "guest_off_its_site_Å": 0.58, "largest_move_of_a_host_atom_Å": 0.74, "the_cell's_moment_μB": 0, "highest_filled_orbital": {"eV": 0.6, "percent_on_the_guest": 14}, "lowest_empty_orbital": {"eV": 2.67, "percent_on_the_guest": 5}}}}, "DD-RSH-CAM": {"moments_and_shares": "Hirshfeld's and Voronoi's, in our DFT code", "nearest_atoms_of_the_replaced_atom_Å": {"Se": [2.36, 2.36, 2.36, 2.36]}, "by_charge": {"+1": {"nearest_atoms_Å": {"Se": [2.49, 2.49, 2.49, 2.49]}, "guest_off_its_site_Å": 0.01, "largest_move_of_a_host_atom_Å": 0.14, "the_cell's_moment_μB": 0, "highest_filled_orbital": {"eV": -0.2, "percent_on_the_guest": 0}, "lowest_empty_orbital": {"eV": 2.38, "percent_on_the_guest": 18}}, "0": {"nearest_atoms_Å": {"Se": [2.56, 2.56, 2.64, 2.65]}, "guest_off_its_site_Å": 0.33, "largest_move_of_a_host_atom_Å": 0.52, "the_cell's_moment_μB": 1, "moment_on_the_guest_μB": 0.17, "highest_filled_orbital": {"eV": 0.67, "percent_on_the_guest": 19}, "lowest_empty_orbital": {"eV": 2.02, "percent_on_the_guest": 17}}, "-1": {"nearest_atoms_Å": {"Se": [2.62, 2.63, 2.76, 2.77]}, "guest_off_its_site_Å": 0.6, "largest_move_of_a_host_atom_Å": 0.74, "the_cell's_moment_μB": 0, "highest_filled_orbital": {"eV": 0.69, "percent_on_the_guest": 15}, "lowest_empty_orbital": {"eV": 3.09, "percent_on_the_guest": 6}}}}}, "structure": {"host": {"relaxed_in": "r²SCAN+rVV10", "relaxed_by": "our DFT code", "cell": {"a": 5.793, "c": 9.642}, "sites": [["Ge", "4a", 0, 0, 0], ["Se", "8d", 0.2477, 0.25, 0.125]], "starting_structure": "a calculated one from the Materials Project"}, "defect_in_r²SCAN+rVV10": {"supercell_vectors_Å": [[-11.586, 0.0, 0.0], [0.0, -11.586, 0.0], [-5.793, -5.793, 9.642]], "the_16_nearest_atoms_from_the_guest_by_charge_Å": {"+1": [["Se", 1.52, -1.55, -1.29], ["Se", -1.52, -1.54, 1.3], ["Se", 1.55, 1.5, 1.33], ["Se", -1.53, 1.52, -1.33], ["Ge", 0.0, 2.94, 2.47], ["Ge", 2.96, -0.03, -2.46], ["Ge", -2.97, -0.02, -2.46], ["Ge", 0.01, -2.98, 2.47], ["Se", -1.42, 1.44, 3.63], ["Se", 1.47, 1.39, -3.63], ["Se", -1.47, -1.44, -3.62], ["Se", 1.41, -1.48, 3.64], ["Se", -1.44, 4.31, 1.19], ["Se", -4.33, -1.46, -1.17], ["Se", 4.34, 1.41, -1.19], ["Se", 1.45, 4.34, -1.2]], "0": [["Se", -1.47, 1.5, -1.51], ["Se", 1.48, -1.52, -1.49], ["Se", 1.69, 1.92, 0.76], ["Se", -1.72, -1.9, 0.79], ["Ge", 0.12, 3.07, 2.08], ["Ge", -0.14, -3.07, 2.09], ["Se", -1.31, 1.49, 3.17], ["Se", 1.31, -1.53, 3.2], ["Ge", 2.88, -0.08, -2.73], ["Ge", -2.9, 0.04, -2.71], ["Se", 1.42, 1.39, -3.88], ["Se", -1.45, -1.43, -3.87], ["Se", 4.34, -1.47, 0.9], ["Se", -4.37, 1.42, 0.91], ["Se", 1.4, -4.41, 0.86], ["Se", -1.42, 4.4, 0.86]], "-1": [["Se", -1.42, 1.48, -1.66], ["Se", 1.46, -1.51, -1.62], ["Se", -1.86, -2.01, 0.51], ["Se", 1.87, 2.01, 0.5], ["Se", -1.26, 1.49, 2.86], ["Se", 1.29, -1.57, 2.92], ["Ge", 0.26, 3.05, 1.81], ["Ge", -0.26, -3.08, 1.83], ["Ge", -2.82, 0.07, -2.91], ["Ge", 2.83, -0.12, -2.91], ["Se", 1.41, 1.4, -4.05], ["Se", -1.4, -1.45, -4.06], ["Se", -1.35, 4.36, 0.64], ["Se", 1.35, -4.4, 0.65], ["Se", -4.39, 1.41, 0.68], ["Se", 4.38, -1.48, 0.68]]}}}, "notes": {"on all the methods": ["Charges from +1 to −1 were calculated, in a supercell of 48 atoms whose images lie 11.6 Å apart. There, at one mean-value k-point, away from Γ, VASP relaxed 39 defect structures with PBEsol, and then, with r²SCAN+rVV10, the best at each charge that the defect held. A relaxation stops, often at its first step in the second functional, once it is predicted to gain under 4 meV more in the first or 8 meV in the second (16 after its first step), and that gain is counted. One that runs out of steps may have up to 50 meV left. The size correction (after Kumagai and Oba) uses a static permittivity of 9.4 to 10.5 by axis. Of the structures in PBEsol, 28 began from random distortions, at charges of +1, 0 and −1. Where PBEsol left other forms near the best there, the lowest few were relaxed in r²SCAN+rVV10 too. Last, three in PBEsol began from the best structure of a nearby charge. That stage found no clearly lower state that is counted.", "Only the nearest neighbours are listed, so longer bonds may be left out.", "Every value leaves out spin–orbit coupling, which in r²SCAN+rVV10 narrows the host's gap by 0.06 eV (4%).", "The host was relaxed with its symmetry kept. On a coarser k-mesh that both codes took, VASP's gap with the supercell's PAW files differs from our DFT code's in HSE06 by +0.000 eV (+0.0%), and in DD-RSH-CAM by −0.019 eV (−0.7%).", "DD-RSH-CAM's share of exact exchange comes from the electronic permittivity in r²SCAN, and wasn't made self-consistent. Fitted to the screening in the random-phase approximation on r²SCAN's bands, its inverse range is 1.19 Å⁻¹.", "The search can still miss a lower structure. In 91 settled defects of a random sample, twelve further random starting structures at each charge that they held lowered the least energy at some Fermi level by over 0.1 eV in 11, in r²SCAN's first supercell. The median of those falls was 0.4 eV (17% of the gap), and the largest 1.9 eV. Counting unstable charges too, 27 of 424 states fell by over 0.1 eV. This record's values include no such further random structures.", "To scale any error here, 0.1 eV is 4.2% of this crystal's gap in HSE06. The tests and other runs of ours that the methods' notes cite mostly used earlier builds of the programs."], "on r²SCAN+rVV10": ["Aligned by the mean electrostatic potential, HSE06's valence-band top lies 0.28 eV below r²SCAN+rVV10's, and its conduction-band bottom 0.29 eV above r²SCAN+rVV10's, whose gap is 1.80 eV with the supercell's settings. Unless it is said below, a deep level stays put while those edges move, so its depth changes by that edge's shift.", "With r²SCAN+rVV10, VASP also relaxed the states that are stable or nearly so in a larger supercell, of 96 atoms whose images lie 15.1 Å apart, and corrected them likewise. That changed their energies by 0.00 eV at +1, −0.02 eV at 0 and −0.03 eV at −1. The results include those changes, while the structures and the relaxation that follows a capture are the first cell's. Any other charge takes the change of the nearest one that was repeated. Counting from the valence-band top, the first cell alone gave (+1/0) at 1.07 eV; (0/−1) at 1.14 eV.", "At a charge of +1, it has 4 Se at 2.53 Å, where Ge had 4 Se at 2.37 Å. At a charge of 0, with one unpaired electron and 74% of the atoms' spin on two Se and one Sb, it has 4 Se at 2.59 to 2.68 Å, where Ge had 4 Se at 2.37 Å, and lies 0.3 Å off the site. At a charge of −1, it has 4 Se at 2.64 to 2.79 Å, where Ge had 4 Se at 2.37 Å, and lies 0.6 Å off the site, and 2 Se atoms have moved 0.7 Å away from the defect's site.", "The atoms then move, by 5.5 amu^½ Å in mass-weighted distance, and give 0.40 eV to phonons, so the emission peaks at 0.84 eV. Of that relaxation, 0.06 eV is the correction for the cell's size, mostly for the ions' polarisation beyond it. The motion and its forces are only those within the cell. By the forces that set off that motion, the phonons' mean energy is 21 meV, and so the Huang–Rhys factor is 20. That makes the band 0.21 eV wide at half its height in the cold, and 0.35 eV at 300 K. The two states' parabolas cross 0.44 eV up, which is the classical barrier to capture without light. Any error in HSE06's gap passes into these energies. Stiff modes rule the phonons' mean energy, so the Huang–Rhys factor is a lower bound. In our tests of an earlier version of this method in GaN, emission peaks were 0.15 to 0.9 eV too low, or 4 to 26% of its gap.", "These further numbers aren't settled. At a charge of 0 the search for a trapped hole found one that is bound by 1.12 eV, but only 25% of it lies on its leading atom. The distortion that traps the hole costs 0.43 eV, so that its light would peak at 0.82 eV.", "With the Fermi level less than 0.17 eV below the conduction-band bottom its energy is below zero, so it would form until it had pushed the Fermi level back.", "The charge 0 is stable by only 0.04 eV, which is within this method's error, so it may not be stable at all.", "The chemical potentials rest on energies at 0 K in r²SCAN+rVV10, by our DFT code, of the elements, the host and any competing phases, each relaxed within its symmetry and searched for lower magnetic states in small cells. Those phases were picked from lists of known and predicted crystals by earlier calculations and learned potentials' estimates, so one may have been missed. Unmeasured cells that seem to be only the host with a little of the guest weren't counted.", "The formation energy depends only on the difference between the two chemical potentials, and other pairs may give the same.", "The potentials depend on a compound of which our lists have no measured structure. If it isn't really so stable, the defect would usually cost less."], "on HSE06": ["Our DFT code then relaxed the perfect cell and three of the defect's structures in HSE06, on the same lattice but without dispersion forces. The perfect cell's atoms moved by up to 0.02 Å, which gained 0.05 eV, and the defect's structures were given the same moves beforehand. The valence-band top and the gap of 2.44 eV are HSE06's by our DFT code for the crystal's own cell, whose atoms were relaxed likewise, but on a k-mesh and with its symmetry kept. That widened the gap by 0.07 eV.", "At each structure's end our DFT code searched for a lower electronic state, with the net spin free. The atoms were held in that search, so it can miss a state that is lower only once they have moved. For the states that count it found none more than 0.03 eV lower.", "With r²SCAN+rVV10, VASP also relaxed the states that are stable or nearly so in a larger supercell, of 96 atoms whose images lie 15.1 Å apart, and corrected them likewise. That changed their energies by 0.00 eV at +1, −0.02 eV at 0 and −0.03 eV at −1. HSE06 wasn't run in that cell, and its energies at those charges are given the same changes. Any other charge takes the change of the nearest one that was repeated.", "As the Fermi level rises through the gap, the defect's charge goes from +1 to 0, then −1. (+1/0) lies 1.20 eV above the valence-band top and 1.24 eV below the conduction-band bottom. (0/−1) lies 1.21 eV above the valence-band top and 1.24 eV below the conduction-band bottom.", "Counting from the valence-band top, the study from r²SCAN+rVV10's energies, in HSE06's gap of 2.38 eV on r²SCAN's structure, has (+1/0) at 1.06 eV; (0/−1) at 1.13 eV.", "At a charge of +1, it has 4 Se at 2.50 Å, where Ge had 4 Se at 2.36 Å. At a charge of 0, with one unpaired electron and 72% of the atoms' spin on two Se and one Sb, it has 4 Se at 2.57 to 2.66 Å, where Ge had 4 Se at 2.36 Å, and lies 0.3 Å off the site. At a charge of −1, it has 4 Se at 2.62 to 2.78 Å, where Ge had 4 Se at 2.36 Å, and lies 0.6 Å off the site, and 2 Se atoms have moved 0.7 Å away from the defect's site.", "The defect's own relaxation in HSE06 gained 0.01 eV at +1, 0.02 eV at 0 and 0.03 eV at −1.", "At a charge of 0 the defect can capture an electron from the conduction-band bottom, which frees 1.24 eV. The atoms then move, by 5.7 amu^½ Å in mass-weighted distance, and give 0.50 eV to phonons, so the emission peaks at 0.74 eV. Of that relaxation, 0.06 eV is the correction for the cell's size, mostly for the ions' polarisation beyond it. The motion and its forces are only those within the cell. By the forces that set off that motion, the phonons' mean energy is 20 meV, and so the Huang–Rhys factor is 25. That makes the band 0.24 eV wide at half its height in the cold, and 0.39 eV at 300 K. The two states' parabolas cross 0.27 eV up, which is the classical barrier to capture without light. Any error in HSE06's gap passes into these energies. Stiff modes rule the phonons' mean energy, so the Huang–Rhys factor is a lower bound. This hybrid's light, as it's calculated here, wasn't checked against measurement.", "The charge 0 is stable by only 0.01 eV, which is within this method's error, so it may not be stable at all. HSE06 often makes so wide a gap too narrow, by a few tenths of an eV or, in the widest, by over 2 eV, so levels may lie further from one edge or both than is given, and one just inside the true gap may be missed."], "on DD-RSH-CAM": ["Our DFT code then relaxed the perfect cell and three of the defect's structures in DD-RSH-CAM, on the same lattice but without dispersion forces. The perfect cell's atoms moved by up to 0.02 Å, which gained 0.07 eV, and the defect's structures were given the same moves beforehand. The valence-band top and the gap of 2.85 eV are DD-RSH-CAM's by our DFT code for the crystal's own cell, whose atoms were relaxed likewise, but on a k-mesh and with its symmetry kept. That widened the gap by 0.09 eV. DD-RSH-CAM's share of exact exchange falls from 100% at short range to 14% at long range, which is the inverse of the crystal's electronic permittivity, and is half way between at 0.4 Å.", "At each structure's end our DFT code searched for a lower electronic state, with the net spin free. The atoms were held in that search, so it can miss a state that is lower only once they have moved. For the states that count it found none more than 0.03 eV lower.", "With r²SCAN+rVV10, VASP also relaxed the states that are stable or nearly so in a larger supercell, of 96 atoms whose images lie 15.1 Å apart, and corrected them likewise. That changed their energies by 0.00 eV at +1, −0.02 eV at 0 and −0.03 eV at −1. DD-RSH-CAM wasn't run in that cell, and its energies at those charges are given the same changes. Any other charge takes the change of the nearest one that was repeated.", "As the Fermi level rises through the gap, the defect's charge goes from +1 to 0, then −1. (+1/0) lies 1.43 eV above the valence-band top and 1.42 eV below the conduction-band bottom. (0/−1) lies 1.44 eV above the valence-band top and 1.41 eV below the conduction-band bottom.", "Counting from the valence-band top, the study from r²SCAN+rVV10's energies, in HSE06's gap of 2.4 eV, has (+1/0) at 1.06 eV; (0/−1) at 1.13 eV.", "At a charge of +1, it has 4 Se at 2.49 Å, where Ge had 4 Se at 2.36 Å. At a charge of 0, with one unpaired electron and 73% of the atoms' spin on two Se and one Sb, it has 4 Se at 2.56 to 2.65 Å, where Ge had 4 Se at 2.36 Å, and lies 0.3 Å off the site. At a charge of −1, it has 4 Se at 2.62 to 2.77 Å, where Ge had 4 Se at 2.36 Å, and lies 0.6 Å off the site, and 2 Se atoms have moved 0.7 Å away from the defect's site.", "The defect's own relaxation in DD-RSH-CAM gained 0.01 eV at +1, 0.01 eV at 0 and 0.04 eV at −1.", "At a charge of 0 the defect can capture a hole from the valence-band top, which frees 1.43 eV. The atoms then move, by 8.5 amu^½ Å in mass-weighted distance, and give 0.76 eV to phonons, so the emission peaks at 0.67 eV. Of that relaxation, 0.05 eV is the correction for the cell's size, mostly for the ions' polarisation beyond it. The motion and its forces are only those within the cell. By the forces that set off that motion, the phonons' mean energy is 15 meV, and so the Huang–Rhys factor is 50. That makes the band 0.25 eV wide at half its height in the cold, and 0.47 eV at 300 K. The two states' parabolas cross 0.15 eV up, which is the classical barrier to capture without light. Any error in DD-RSH-CAM's gap passes into these energies. Stiff modes rule the phonons' mean energy, so the Huang–Rhys factor is a lower bound. This hybrid's light, as it's calculated here, wasn't checked against measurement.", "The charge 0 is stable by only 0.01 eV, which is within this method's error, so it may not be stable at all."]}, "run_times": ["HSE06 single point, with a search for lower states, in our DFT code, 2 runs (48 atoms): 146 to 153 s each on 8 vCPUs (AMD EPYC, Intel Xeon).", "HSE06 relaxation, with a search for lower states, in our DFT code, 4 runs (48 atoms): 101 to 767 s each on 8 vCPUs (AMD EPYC, Intel Xeon).", "HSE06 band edges of the host in our DFT code (6 atoms): 10 s on 16 vCPUs (AMD EPYC).", "HSE06 relaxation of the host's own cell in our DFT code (6 atoms): 11 s on 8 vCPUs (AMD EPYC).", "HSE06 band edges of the host in our DFT code (6 atoms): 81 s on 8 vCPUs (Intel Xeon).", "DD-RSH-CAM single point, with a search for lower states, in our DFT code, 2 runs (48 atoms): 96 to 196 s each on 8 vCPUs (AMD EPYC).", "DD-RSH-CAM relaxation, with a search for lower states, in our DFT code, 4 runs (48 atoms): 168 to 794 s each on 8 vCPUs (AMD EPYC, Intel Xeon).", "DD-RSH-CAM band edges of the host in our DFT code (6 atoms): 13 s on 16 vCPUs (AMD EPYC).", "DD-RSH-CAM relaxation of the host's own cell in our DFT code (6 atoms): 17 s on 8 vCPUs (AMD EPYC).", "DD-RSH-CAM band edges of the host in our DFT code (6 atoms): 32 s on 8 vCPUs (Intel Xeon).", "HSE06 single point of a reference in our DFT code, 2 runs (2 atoms): 16 to 18 s each on 8 vCPUs (AMD EPYC).", "r²SCAN+rVV10 single point, with a search for lower states, in our DFT code, 4 runs (48 atoms): 47 to 152 s each on 8 vCPUs (AMD EPYC, Intel Xeon).", "r²SCAN+rVV10 single point of a reference in our DFT code, 2 runs (2 atoms): 3 to 10 s each on 8 vCPUs (AMD EPYC).", "G₀W₀ of the host in our DFT code (6 atoms): 13 s on 16 vCPUs (AMD EPYC).", "G₀W₀ of a doped supercell in our DFT code, 2 runs (48 atoms): 65 to 84 s each on 16 vCPUs (AMD EPYC)."]}